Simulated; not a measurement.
{"formula": "TlAg3MnSe4", "space_group": "P-43m", "property": "orbital make-up of the electronic states", "method": {"name": "r²SCAN+rVV10, with Löwdin's projections of the states", "program": "our DFT code", "known_error": "In our tests on 61 crystals, our DFT code and VASP agreed within 0.05 eV on a centre and 1 point on a share nine times in ten, but another choice of orbitals often changes a share by 10 to 60% of itself, and typically moves a centre by 0.1 eV, or by 0.3 for an early metal's d and 0.7 for a metal's p."}, "notes": ["Our DFT code projects the states on free atoms' orbitals, made orthogonal by Löwdin's method, and our own script averages over energy, so counts and shares are approximate.", "A shell's centre is the mean energy of the middle 80% of its filled states, over all its element's atoms, and its marks are the means around their 10% and 90% points. Its count includes its share of the bonds, so a formally empty shell has one too.", "Energies are from the Fermi level, and states are counted down to −12 eV, or −17 for Tl 6s, Tl 6p and Se 4p. A shell may have gaps between its marks, so its centre is a mean and needn't be a level. Weight in a distant band can pull a mark far out, and the centre too.", "Densities of states are of both spins, and are converged to about 5%, except beside narrow peaks and in dips. Those at the Fermi level are averaged over about 0.1 eV, so beside a steep edge they take in its tail.", "The rest of the states lies in shells that aren't named, such as most elements' outer s, or in no orbital, as between the atoms. Most metals' empty p shells aren't projected on, so their neighbours' counts and shares take in part of that weight.", "These states are calculated without spin–orbit coupling, which would split Se 4p and Tl 6p.", "The remaining notes are on the crystal's structure and ground state.", "r²SCAN+rVV10 can give a metal moments that are too large, or that the real one lacks, and can choose the wrong order."], "caution": "The crystal's structure or ground state is in some doubt; see the notes after the results.", "values": {"filled_shells": {"Tl 6s": {"electrons_per_atom": 1.8, "centre_eV": -4.85, "lower_mark_eV": -6.8, "upper_mark_eV": -1.1}, "Tl 6p": {"electrons_per_atom": 1.1, "centre_eV": null, "lower_mark_eV": null, "upper_mark_eV": -0.7}, "Ag 4d": {"electrons_per_atom": 9.8, "centre_eV": -3.75, "lower_mark_eV": -4.8, "upper_mark_eV": -1.9}, "Mn 3d": {"electrons_per_atom": 5.5, "centre_eV": -2.79, "lower_mark_eV": -4.5, "upper_mark_eV": -0.9}, "Se 4p": {"electrons_per_atom": 4.7, "centre_eV": -2.86, "lower_mark_eV": -5.1, "upper_mark_eV": -0.5}}, "states_at_the_fermi_level_per_eV_per_atom": 0.42, "mean_states_per_eV_per_atom_in_ranges_from_the_fermi_level": {"−1.5 to 0 eV": 0.73, "−0.3 to 0 eV": 0.47, "0 to 0.3 eV": 0.3, "0 to 1.5 eV": 0.15}, "shares_at_the_fermi_level_percent": {"Se 4p": 64, "Ag 4d": 17, "Mn 3d": 12, "Tl 6p": 3, "the rest": 3}, "states_at_the_fermi_level_per_eV_per_atom_of_its_element": {"Tl 6s": 0.015, "Tl 6p": 0.13, "Ag 4d": 0.22, "Mn 3d": 0.47, "Se 4p": 0.61}}, "structure": {"cell": {"a": 6.243}, "sites": [["Tl", "1a", 0, 0, 0], ["Ag", "3c", 0, 0.5, 0.5], ["Mn", "1b", 0.5, 0.5, 0.5], ["Se", "4e", 0.2737, 0.2737, 0.2737]], "relaxed_in": "r²SCAN+rVV10", "starting_structure": "a calculated one from the Open Quantum Materials Database"}, "ground_state": {"method": "r²SCAN+rVV10", "program": "our DFT code", "energy_above_hull_meV_per_atom": 126, "magnetic_order": "ferromagnetic"}, "notes_on_the_results": {"notes": ["Part of Tl 6p lies far down, among the s bands, which pull its lower mark down to −13.2 eV, and can pull its centre too, which comes out at −4.69 eV, so neither is given as a value.", "Within 1.5 eV of the Fermi level the density of states, per eV and atom and averaged over about 0.1 eV, is highest (1.00) at −0.85 eV. It stays above half of that from −1.28 to −0.23 eV. Within 1.5 eV of the Fermi level it is lowest (0.000) at +1.45 eV.", "The remaining notes are on the crystal's structure and ground state.", "The Mn ions lie on a symmetry axis and, by a rough count from the net moment, may have their d level partly filled. Uniform strains that split it led to no clearly lower state, but no run started from a Jahn–Teller distortion that alternates from ion to ion. So r²SCAN+rVV10 could have missed a gap that needs such a distortion, or an order of the orbitals or charges."]}, "run_times": {"this_property": ["Our DFT code, r²SCAN+rVV10 single point with density of states (9 atoms, 6×6×6 k-mesh, 11×11×11 k-mesh for the density of states, spin-polarised): 46 s on 16 vCPUs (Intel Xeon)."]}}